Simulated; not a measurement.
{"formula": "RbInS2", "space_group": "C2/c", "property": "the gap in a hybrid made for molecules, with unscreened exchange at long range", "method": {"name": "a long-range corrected hybrid, starting from the crystal as relaxed in r²SCAN+rVV10", "program": "dft", "settings": {"hybrid": "LC-wPBE"}, "run_in": "LC-ωPBE", "as_run": ["The DFT code calculated the crystal as relaxed in r²SCAN+rVV10, with no atom moved, in LC-ωPBE, which has no exact exchange at short range and 100% at long range, on PBE."], "in_general": "CAM-B3LYP (Yanai et al., 2004) and LC-ωPBE (Vydrov and Scuseria, 2006) lack a crystal's screening. Spin–orbit coupling and zero-point motion are left out. Allowing for those, in our tests CAM-B3LYP's gaps were 1 to 3 eV too wide in semiconductors and main-group oxides, and LC-ωPBE's 4 to 5, reaching 5 and 7 with partly filled d shells. CAM-B3LYP was within about 1 eV in alkali halides and alkaline-earth fluorides. The DFT code gives the levels and the moments. Our own scripts find the band edges, taking levels between the k-mesh's points from a like hybrid of shorter range."}, "notes": ["The DFT code calculated the crystal as relaxed in r²SCAN+rVV10, with no atom moved, in LC-ωPBE, which has no exact exchange at short range and 100% at long range, on PBE."], "values": {"band_gap_by_LC-ωPBE_in_eV": 8.26}, "structure": {"cell": {"a": 11.079, "b": 11.079, "c": 15.595, "beta": 100.26}, "sites": [["Rb", "8f", 0.035, 0.1876, 0.3874], ["Rb", "8f", 0.2156, 0.4384, 0.1133], ["In", "8f", 0.1017, 0.1882, 0.6594], ["In", "8f", 0.1469, 0.4367, 0.8408], ["S", "4e", 0, 0.428, 0.25], ["S", "4e", 0, 0.9471, 0.25], ["S", "8f", 0.0467, 0.3129, 0.9391], ["S", "8f", 0.2031, 0.0627, 0.5623], ["S", "8f", 0.2404, 0.1878, 0.2495]], "relaxed_in": "r²SCAN+rVV10", "starting_structure": "a measured one from the Crystallography Open Database"}, "notes_on_the_results": {"notes": ["Band gap (LC-ωPBE): 8.26 eV, direct, at Γ. r²SCAN+rVV10's own gap is 2.69 eV, and direct."]}, "run_times": {"this_calculation": ["LC-ωPBE single point (32 atoms, 9 k-points): 1.8 min on 32 vCPUs (AMD EPYC).", "The DFT code, double-range-separated hybrid single point with band energies (32 atoms, 9 k-points, bands at 6 k-points): 15 min on 32 vCPUs (Intel Xeon).", "Together these used 8.7 vCPU-hours."]}}